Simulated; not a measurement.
{"formula": "HfCoNiZn", "space_group": "F-43m", "property": "magnetic ground state among collinear orders", "method": {"name": "r²SCAN", "program": "dft", "known_error": "On metals of V to Ni other than oxides and halides in our tests, it told rightly whether a magnet has a net moment or is an antiferromagnet in 82 of 96, made strong magnets' net moments 14% too large on average, and gave moments to 13 of 22 that have no magnetic order. Its competing phases and elements may have used any of our builds. Put on one zero, their energies agreed within 0.13 meV per atom in nine of ten, but about one magnetic run in fifty ended in another state."}, "notes": ["The moments are spins alone, and a site's is that within a sphere whose radius is about 0.4 of its atom's shortest bond.", "The values with spin–orbit coupling rest on a further run, with no atom moved and the spins started along c. All the others leave it out.", "Plain r²SCAN's moments in the antiferromagnetic metals that we tested were about right where the measured ones are large, but 1 to 2 μB too high where those are about 2 μB or less. Plain r²SCAN also gives moments, small or large, to many metals that have no magnetic order."], "caution": "Some of these results are doubtful; see the notes after them.", "values": {"magnetic_order": "antiferromagnetic", "kind_of_order_is_decided_in_this_method": true, "net_moment_μB_per_formula_unit": 0.0, "site_moments_μB": {"Co": [1.39, -1.39], "Ni": [0.22, -0.22]}, "with_spin_orbit": {"sizes_of_spin_moments_μB": {"Co": 1.39, "Ni": 0.22}}, "without_it_on_the_same_k_points": {"sizes_of_spin_moments_μB": {"Co": 1.39, "Ni": 0.22}}, "list_of_orders": [{"order": "the ground state's order (spins opposed in 2/3 of the Co–Co pairs at 4.26 Å and none at 6.02 Å)", "energy_meV_per_magnetic_atom": -42}, {"order": "parallel spins", "energy_meV_per_magnetic_atom": 0}, {"order": "spins opposed in 2/3 of the Co–Co pairs at 4.26 Å and 1/3 at 6.02 Å", "energy_meV_per_magnetic_atom": 25}, {"order": "spins opposed in half of the Co–Co pairs at 4.26 Å and all at 6.02 Å", "energy_meV_per_magnetic_atom": 121}]}, "structure": {"cell": {"a": 6.018}, "sites": [["Hf", "4a", 0, 0, 0], ["Co", "4c", 0.25, 0.25, 0.25], ["Ni", "4d", 0.75, 0.75, 0.75], ["Zn", "4b", 0.5, 0.5, 0.5]], "relaxed_in": "r²SCAN", "starting_structure": "a calculated one from the Open Quantum Materials Database"}, "ground_state": {"method": "r²SCAN", "program": "dft", "energy_above_hull_meV_per_atom": 0}, "notes_on_the_results": {"notes": ["By their coarse meshes of k-points, the list's energies can be several meV off.", "Spins are opposed in 2/3 of the Co–Co pairs at 4.26 Å and in none at 6.02 Å. The spins form alternating (100) layers, 3.0 Å apart.", "This is the lowest state found from five collinear starts. The list's distances and energies, per Co, are from rougher runs with fewer k-points, on the structure relaxed from parallel spins. With the full k-points, and relaxed only where that promised a gain, this state lies 43 meV per Co below parallel spins. Relaxing this order promised next to no gain, so its structure is the one to which the parallel start relaxed. The list leaves out the state without moments, which lies at +244."]}}